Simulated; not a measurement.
{"formula": "Y2MoO6", "space_group": "C2/c", "property": "a calculation that gave no result", "of": {"calculation": "a search for hops corrected by DFT", "settings": {"ion": "O", "by": "vacancy", "directions": 1}}, "method": {"name": "a search for hops corrected by DFT, for the crystal as relaxed in r²SCAN", "program": "UPET 0.3.1, and the DFT code"}, "notes": ["The remaining notes are on the crystal's structure and ground state.", "The gap in r²SCAN is typically 20 to 30% too narrow, by our tests."], "structure": {"cell": {"a": 16.382, "b": 11.033, "c": 5.353, "beta": 108.42}, "sites": [["Y", "4e", 0, 0.1076, 0.25], ["Y", "4e", 0, 0.6359, 0.25], ["Y", "8f", 0.1679, 0.1162, 0.8788], ["Mo", "8f", 0.1544, 0.3594, 0.4398], ["O", "8f", 0.0722, 0.2356, 0.5835], ["O", "8f", 0.08, 0.4683, 0.4872], ["O", "8f", 0.0917, 0.0187, 0.0784], ["O", "8f", 0.1061, 0.2799, 0.1339], ["O", "8f", 0.2279, 0.2963, 0.7411], ["O", "8f", 0.2354, 0.448, 0.3642]], "relaxed_in": "r²SCAN", "starting_structure": "a measured one from the Crystallography Open Database"}, "ground_state": {"method": "r²SCAN", "program": "dft", "energy_above_hull_meV_per_atom": 0, "magnetic_order": "none"}, "notes_on_the_results": {"notes": ["No barrier is given for O by vacancies, since DFT didn't settle the vacancy in 10 steps from the learned potential's structure. The search ran in the learned potential PET-MAD, in a supercell of 72 atoms that repeats every 9.9 Å, with the crystal's lattice held. The vacancy is made by removing O²⁻, against a uniform background charge. As the potential relaxes it in this supercell, without DFT, the vacancy is lowest at O1. It is 0.09 eV higher at O3, 0.69 eV higher at O6, 0.89 eV higher at O4 and 1.40 eV higher at O2. A plain vacancy at O5 isn't stable. In r²SCAN, O1 is the lowest, and O3 is 0.11 eV higher, O2 is 0.53 eV higher, O6 is 0.61 eV higher and O4 is 1.11 eV higher. As DFT relaxed O2, an atom moved 1.5 Å, so its energy may be another form's. Energies are counted from the vacancy's lowest form, and the potential's values, in the same supercell, are in brackets. Those values and all of the potential's other figures below come from structures that the potential relaxed and DFT didn't. The vacancy's hop calculated in r²SCAN is one from O3 to O3, of 2.71 Å in the bc plane, with its saddle at 0.91 eV (0.92). DFT's steps broke off before they had settled the form that is 0.53 eV higher, so that energy is only the last step's, and is no result. The potential's own energies, on structures that it relaxed and DFT didn't, give 0.92 eV in this supercell. Taken as they stand, DFT's give a path along c at 0.91 eV. That figure comes from a run that broke down, so it is no result. The potential's own figures are also in doubt, since the top of a hop that may decide the barrier changes from 0.92 to 0.67 eV between supercells of 72 and 288 atoms. Within one search, any second potential only recalculates the energies, with no atom moved, and its figures aren't given here."]}, "run_times": {"this_calculation": ["The learned potential PET-MAD, relaxations and nudged elastic bands for a vacancy's hops, then single points of the smaller cell in PET-OMat (71 atoms, at least 19 paths, minima and saddles relaxed again with 287 atoms): 1.7 h on 16 vCPUs (AMD EPYC).", "The learned potential PET-MAD, finite-difference Hessian to precondition DFT's steps, 6 runs (71 atoms): 87 to 93 s each on 4 vCPUs (AMD EPYC), summing to 8.9 min.", "r²SCAN single point, 23 runs (71 atoms, 1 k-point, charged cell): 13 to 25 s each on 4 vCPUs (AMD EPYC), summing to 7.3 min.", "Together these used 29 vCPU-hours."]}}